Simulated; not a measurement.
{"property": "hyperfine couplings of a paramagnetic defect, as ESR and ENDOR would see them", "host": "β-Si₃N₄", "formula": "Si3N4", "defect": "Si on a site of N", "symbol": "Si_N", "charge": 0, "spin_S": "1/2", "lies_on": "site 1 of N's 2 kinds (3 Si at a mean 1.73 Å in the crystal)", "method": "Every coupling is calculated by DFT, and not measured, in the plane-wave PAW program VASP 6.6.1 (a patched build), with the tensors as in Szász, Hornos, Marsman and Gali (Phys. Rev. B 88, 075202). Each is under its method's name: the screened hybrid HSE06; DD-PBE0, an unscreened hybrid with a share of 1/ε∞ = 0.248 of exact exchange (with ε∞ from r²SCAN in our DFT code); the meta-GGA r²SCAN; or the GGA PBEsol. With less exact exchange a trapped carrier tends to spread further. The cell has 168 sites, on r²SCAN's lattice from our DFT code, with the Γ point alone, a cutoff of 400 eV and the PAW files N and Si_GW. The starting structure and the spin came from an earlier search over sites, shapes and spins, in r²SCAN and HSE06 in our DFT code. HSE06 relaxed it at that spin, aiming at forces under 0.05 eV/Å. Each method was then made self-consistent at that one structure and spin, from HSE06's orbitals. The contact term includes VASP's perturbative term for the core's polarisation at N, which VASP finds with a GGA's potential in every method. It leaves out the frozen core's polarisation at Si. The calculation is scalar-relativistic, with no spin–orbit coupling, and so has no g shift and no orbital term. It has no vibrations either. Nuclear spins, moments and abundances are from EasySpin's table, after Stone (IAEA INDC(NDS)-0658 and 0650).", "lab_check": "For nuclei other than transition-metal guests' own, the method passed its check against 73 measured couplings of 45 centres: HSE06's median error in a coupling's size was 7%, with 65 within 30%. DD-PBE0's was 7%, r²SCAN's 10% and PBEsol's 19%. HSE06's median error in 16 measured quadrupole couplings' sizes was 8%, and 58 of 71 centres had the point group of their source's model. Signs weren't checked, and many of the measured values were read from abstracts or from others' tables. Another 8 measured centres have no finished calculation.", "known_error": "In tests in HSE06 on a few centres, the largest coupling of the atom with the most spin changed by up to 7% in a cell twice as large (5 centres, in SiC, AlN, Si₃N₄ and HfO₂), by up to 3% with a higher cutoff and finer grids (9 centres), and by under 1% when relaxed further (10). In the first two of those tests, weaker couplings changed by up to 11% and 6%. All of those were at the Γ point. For five more centres in smaller cells of InGaZnO₄, In₂O₃ and ZnO, three of them at a mean-value point, the higher cutoff and finer grids changed none by over 4%. In narrower gaps the spin reaches further, and the errors are larger: for Se⁺ in Si, in PBEsol, 512 sites on a mesh changed the nearest Si's coupling by about 20%, and a weaker one by over a factor of two. Each PAW file was tested on a few small radicals or free ions, against all-electron X2C in PySCF in the same functional, with the coupling's operator by our own code. Each isotope below has VASP's error in a for the worst test with s-like spin, and for the worst with pure p or d spin, whose a comes from polarisation alone, where there was such a test. Those errors are percentages of the all-electron HSE06 value, and a positive one lies on the side away from zero. With p or d spin, much of r²SCAN's and PBEsol's difference from HSE06 in a is this error in the core's treatment, so b and the atoms' spins compare the functionals more fairly. The field gradients weren't tested in that way. Quadrupole couplings of B, Zn, Ga, Ge and In may be somewhat off. Searching 61 defects again, with three times the random moves, found a lower state at 7 of their 183 stable charges (4%).", "definitions": "Couplings are for H = S·A·I, with the state's whole spin S, and include the sign of the isotope's magnetic moment. The isotropic part a is the contact term. The axial part b is half of the dipolar principal value of largest size, so an axial tensor has a + 2b along its axis and a − b across it. At g = 2, 28.0 MHz splits a line by 1 mT. Vzz is the electric field gradient's principal value of largest size, and η is |Vxx − Vyy|/|Vzz|. In the methods other than HSE06, b and Vzz are from the principal values whose axes lie nearest to HSE06's. An atom's spin is the net spin, in electrons, of all the space that is nearer to it than to any other atom, so a vacancy's is shared among its neighbours. The parts by angular momentum are those within its PAW sphere, which misses much of a diffuse orbital and can take in some of a neighbour's. Places are in Å from the defect's middle. They and the axes are in the Cartesian frame of the primitive cell below. A small v is a vacancy.", "notes": ["In the search this charge was never the lowest, at any Fermi level in the gap, so it would be seen only out of equilibrium, as after light or irradiation."], "structure_in_HSE06": {"in_words": "One Si lies on a 3-fold site of N, with 3 Si at 2.12 Å.", "atoms_as_element_x_y_z_spin": ["Si 0.00 0.00 0.00 0.56", "Si -0.21 -2.11 0.00 0.03", "Si 1.93 0.88 0.00 0.03", "Si -1.72 1.24 0.00 0.03"]}, "spin_on_all_atoms_by_element": {"HSE06": {"N": 0.33, "Si": 0.67}, "DD-PBE0": {"N": 0.33, "Si": 0.67}, "r²SCAN": {"N": 0.33, "Si": 0.67}, "PBEsol": {"N": 0.35, "Si": 0.65}}, "isotopes": {"²⁹Si": {"I": "1/2", "γ/2π_MHz/T": -8.465, "natural_abundance_percent": 4.6832, "tests_on_radicals": {"with s-like spin": {"all_electron_a_in_HSE06_MHz": -416, "VASP's_error_percent": {"HSE06": 1, "r²SCAN": -5, "PBEsol": 2}}, "with pure p spin": {"all_electron_a_in_HSE06_MHz": -145, "VASP's_error_percent": {"HSE06": 3, "r²SCAN": -15, "PBEsol": 8}}, "VASP's_error_in_b_in_HSE06_percent": -1}}, "¹⁴N": {"I": "1", "γ/2π_MHz/T": 3.078, "Q_barn": 0.02044, "natural_abundance_percent": 99.632, "tests_on_radicals": {"with s-like spin": {"all_electron_a_in_HSE06_MHz": 127, "VASP's_error_percent": {"HSE06": 2, "r²SCAN": 13, "PBEsol": 5}}, "with pure p spin": {"all_electron_a_in_HSE06_MHz": 26.2, "VASP's_error_percent": {"HSE06": 6, "r²SCAN": 67, "PBEsol": 22}}, "VASP's_error_in_b_in_HSE06_percent": 3}}}, "about_the_shells": "No symmetry was imposed on the runs. The approximate point group has those of the crystal's operations that keep the nearby atoms within 0.07 Å (0.2 Å in a flexible network, if its bonds match), and the main spins and their couplings within 15%, in HSE06 or on a mesh if one was run. Spins and tensors are averaged over it, since the supercell and its k-point often have less symmetry than the defect. Where they split like nuclei by more than that, the group found is too low. A shell is the nuclei of one element that lie about as far from the defect's middle and whose principal values match within about 5% of the largest, by symmetry or by chance. Its values are their mean, and its place, neighbours and axis are those of one of them. Only the defect's own atoms, those with the most spin and the most strongly coupled are given, and none that lies nearly as close to the defect's image in the next cell. The values are for one frozen structure, whose spin can be gathered on fewer atoms than ESR finds. A real centre that hops or tunnels between like distortions shows their average, and one on another of the host's sites may differ.", "approximate_point_group": "C3h", "shells": [{"nucleus": "²⁹Si", "count": 1, "role": "the defect's own and the one with the most spin in HSE06", "place_Å": "0.00 0.00 0.00", "neighbours": "3 Si at 2.12 Å", "spin_on_each_atom": {"HSE06": 0.564, "DD-PBE0": 0.565, "r²SCAN": 0.569, "PBEsol": 0.513}, "spin_in_its_sphere_in_HSE06": {"s": 0.013, "p": 0.245, "d": -0.003}, "isotropic_a_MHz": {"HSE06": -79.2, "DD-PBE0": -77.5, "r²SCAN": -109}, "axial_b_MHz": {"HSE06": -80.2, "DD-PBE0": -80.3, "r²SCAN": -81.2, "PBEsol": -74.2}, "principal_values_in_HSE06_MHz": [-240, 0.95, 0.95], "axis_of_b_in_HSE06": "0.00 0.00 1.00"}, {"nucleus": "²⁹Si", "count": 3, "place_Å": "-0.21 -2.11 0.00", "from_the_nearest_atom_with_the_most_spin_Å": 2.12, "neighbours": "3 N at 1.72 to 1.73 Å and 1 Si at 2.12 Å", "spin_on_each_atom": {"HSE06": 0.027, "DD-PBE0": 0.027, "r²SCAN": 0.025, "PBEsol": 0.032}, "spin_in_its_sphere_in_HSE06": {"s": -0.004, "p": -0.005, "d": 0.009}, "isotropic_a_MHz": {"HSE06": 35.4, "DD-PBE0": 35.5, "r²SCAN": 36.1, "PBEsol": 25.6}, "axial_b_MHz": {"HSE06": 2.08, "DD-PBE0": 2.08, "r²SCAN": 2.21, "PBEsol": 1.58}, "principal_values_in_HSE06_MHz": [39.6, 34.9, 31.8], "axis_of_b_in_HSE06": "-0.11 0.99 0.00"}, {"nucleus": "¹⁴N", "count": 2, "place_Å": "0.00 0.00 2.83", "from_the_nearest_atom_with_the_most_spin_Å": 2.83, "neighbours": "3 Si at 1.76 Å", "spin_on_each_atom": {"HSE06": 0.097, "DD-PBE0": 0.097, "r²SCAN": 0.099, "PBEsol": 0.1}, "spin_in_its_sphere_in_HSE06": {"s": 0.008, "p": 0.056}, "isotropic_a_MHz": {"HSE06": 22.1, "DD-PBE0": 22.1, "r²SCAN": 24.6, "PBEsol": 20.4}, "core's_part_of_a_in_HSE06_MHz": -4.24, "axial_b_MHz": {"HSE06": 4.54, "DD-PBE0": 4.54, "r²SCAN": 4.76, "PBEsol": 4.55}, "principal_values_in_HSE06_MHz": [31.2, 17.6, 17.6], "axis_of_b_in_HSE06": "0.00 0.00 1.00", "quadrupole_coupling_eQVzz/h_MHz": {"HSE06": -2.22, "DD-PBE0": -2.23, "r²SCAN": -2.2, "PBEsol": -2.0}, "η_in_HSE06": 0.0}, {"nucleus": "¹⁴N", "count": 6, "place_Å": "2.62 0.35 1.49", "from_the_nearest_atom_with_the_most_spin_Å": 3.04, "neighbours": "3 Si at 1.71 to 1.74 Å", "spin_on_each_atom": {"HSE06": 0.016, "DD-PBE0": 0.016, "r²SCAN": 0.016, "PBEsol": 0.017}, "spin_in_its_sphere_in_HSE06": {"s": 0.002, "p": 0.008}, "isotropic_a_MHz": {"HSE06": 5.05, "DD-PBE0": 5.05, "r²SCAN": 5.26, "PBEsol": 5.16}, "core's_part_of_a_in_HSE06_MHz": -0.53, "axial_b_MHz": {"HSE06": 0.78, "DD-PBE0": 0.78, "r²SCAN": 0.81, "PBEsol": 0.8}, "principal_values_in_HSE06_MHz": [6.61, 4.32, 4.24], "axis_of_b_in_HSE06": "0.84 0.17 0.52", "quadrupole_coupling_eQVzz/h_MHz": {"HSE06": -2.16, "DD-PBE0": -2.17, "r²SCAN": -2.07, "PBEsol": -2.0}, "η_in_HSE06": 0.33}, {"nucleus": "¹⁴N", "count": 2, "place_Å": "0.00 0.00 -5.78", "from_the_nearest_atom_with_the_most_spin_Å": 5.78, "neighbours": "3 Si at 1.73 Å", "spin_on_each_atom": {"HSE06": 0.004, "DD-PBE0": 0.004, "r²SCAN": 0.005, "PBEsol": 0.005}, "spin_in_its_sphere_in_HSE06": {"p": 0.002}, "isotropic_a_MHz": {"HSE06": 0.55, "DD-PBE0": 0.55, "r²SCAN": 0.74, "PBEsol": 0.55}, "core's_part_of_a_in_HSE06_MHz": -0.18, "axial_b_MHz": {"HSE06": 0.23, "DD-PBE0": 0.23, "r²SCAN": 0.26, "PBEsol": 0.27}, "principal_values_in_HSE06_MHz": [1.0, 0.33, 0.33], "axis_of_b_in_HSE06": "0.00 0.00 1.00", "quadrupole_coupling_eQVzz/h_MHz": {"HSE06": -2.31, "DD-PBE0": -2.31, "r²SCAN": -2.28, "PBEsol": -2.13}, "η_in_HSE06": 0.0}], "agreement_between_methods": {"about": "Each is against HSE06. The overlap is 1 − Σ|s − s′|/Σ(|s| + |s′|) over all atoms, and is 1 where their spins are the same. The counts and the mean are over the shells above that have a principal value of 5 MHz or more in HSE06, and the mean is of the changes' sizes, in the principal value whose axis lies nearest to that of HSE06's largest. DD-PBE0 has nearly HSE06's share of exact exchange in this host, so their agreement is little test.", "DD-PBE0": {"overlap_of_the_atoms'_spins": 1.0, "shells_with_the_same_sign_of_a": "4 of 4", "same_strongest_shell": true, "mean_change_in_the_largest_principal_value_percent": 0}, "r²SCAN": {"overlap_of_the_atoms'_spins": 0.99, "shells_with_the_same_sign_of_a": "4 of 4", "same_strongest_shell": true, "mean_change_in_the_largest_principal_value_percent": 7}, "PBEsol": {"overlap_of_the_atoms'_spins": 0.95, "shells_with_the_same_sign_of_a": "4 of 4", "same_strongest_shell": true, "mean_change_in_the_largest_principal_value_percent": 11}}, "host_crystal": {"space_group": "P6_3/m", "primitive_cell_Å": ["0.0000 0.0000 -2.9061", "3.8027 -6.5865 0.0000", "-7.6055 0.0000 0.0000"], "supercell_matrix": [[0, 2, 1], [0, 1, -1], [-4, -1, 0]], "nearest_image_Å": 13.2}, "run_times": ["a rough start in PBEsol or PBEsol+U, an HSE06 relaxation, and the couplings in HSE06 and then in the three other methods, in VASP (168 atoms): 3,044 s on 16 vCPUs (Intel Xeon)."]}